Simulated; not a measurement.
{"formula": "Zr3SiO8", "space_group": "I-42m", "property": "infrared spectrum", "method": {"name": "r²SCAN, from the harmonic vibrations at Γ and the Born charges", "program": "dft", "known_error": "In our tests of r²SCAN on 200 measured infrared and Raman lines of 41 crystals, half of the frequencies were within 1.6% and nine in ten within 7%, soft ones worst, but no intensity was compared with a measurement."}, "notes": ["By symmetry, the optical modes are 4A1 + 3B1, seen in Raman spectra alone; 6B2 + 9E, seen in both Raman and infrared spectra; and 2A2, seen in neither.", "Only a few kinds of bond are examined in naming a mode's motion, so it may also stretch others.", "The lines are at their harmonic, transverse frequencies. Stability away from Γ wasn't calculated. Intensities are areas, averaged over directions and for a mole of the formula as it's written. A relative one has the largest as 100, and is null where symmetry forbids the line. Brackets give the direction of the field that is absorbed. Only the main shares of the kinetic energy are given.", "The remaining notes are on the crystal's structure and ground state.", "The gap in r²SCAN is typically 20 to 30% too narrow, by our tests."], "values": {"infrared_active_lines": 15, "strongest_line_cm-1": 577, "its_intensity_km_per_mol": 4720, "total_intensity_km_per_mol": 14107, "highest_polar_longitudinal_frequency_cm-1": 926, "lines": [{"frequency_cm-1": 131, "symmetry": "B1", "relative_intensity": null, "raman_active": true, "kinetic_energy": "Zr 89%"}, {"frequency_cm-1": 137, "symmetry": "E (⊥ c)", "relative_intensity": 16, "raman_active": true, "kinetic_energy": "Zr 60%, O 37%"}, {"frequency_cm-1": 205, "symmetry": "A2", "relative_intensity": null, "raman_active": false, "kinetic_energy": "O 100%", "motion": "turns SiO₄ groups"}, {"frequency_cm-1": 242, "symmetry": "E (⊥ c)", "relative_intensity": 20, "raman_active": true, "kinetic_energy": "Zr 58%, O 42%"}, {"frequency_cm-1": 244, "symmetry": "B2 (∥ c)", "relative_intensity": 24, "raman_active": true, "kinetic_energy": "O 47%, Zr 36%, Si 17%"}, {"frequency_cm-1": 269, "symmetry": "E (⊥ c)", "relative_intensity": 24, "raman_active": true, "kinetic_energy": "Zr 67%, O 28%"}, {"frequency_cm-1": 302, "symmetry": "E (⊥ c)", "relative_intensity": 0, "raman_active": true, "kinetic_energy": "O 59%, Zr 23%, Si 18%"}, {"frequency_cm-1": 306, "symmetry": "B2 (∥ c)", "relative_intensity": 3, "raman_active": true, "kinetic_energy": "Zr 77%, O 20%"}, {"frequency_cm-1": 337, "symmetry": "B2 (∥ c)", "relative_intensity": 2, "raman_active": true, "kinetic_energy": "O 67%, Si 20%"}, {"frequency_cm-1": 353, "symmetry": "A1", "relative_intensity": null, "raman_active": true, "kinetic_energy": "O 100%"}, {"frequency_cm-1": 365, "symmetry": "E (⊥ c)", "relative_intensity": 19, "raman_active": true, "kinetic_energy": "O 89%", "motion": "turns SiO₄ groups"}, {"frequency_cm-1": 396, "symmetry": "A1", "relative_intensity": null, "raman_active": true, "kinetic_energy": "O 100%"}, {"frequency_cm-1": 396, "symmetry": "B1", "relative_intensity": null, "raman_active": true, "kinetic_energy": "O 90%", "motion": "bends SiO₄ groups"}, {"frequency_cm-1": 500, "symmetry": "E (⊥ c)", "relative_intensity": 2, "raman_active": true, "kinetic_energy": "O 90%", "motion": "stretches Zr–O"}, {"frequency_cm-1": 512, "symmetry": "E (⊥ c)", "relative_intensity": 4, "raman_active": true, "kinetic_energy": "O 77%"}, {"frequency_cm-1": 548, "symmetry": "B2 (∥ c)", "relative_intensity": 43, "raman_active": true, "kinetic_energy": "O 80%, Si 17%", "motion": "stretches Zr–O"}, {"frequency_cm-1": 575, "symmetry": "B2 (∥ c)", "relative_intensity": 3, "raman_active": true, "kinetic_energy": "O 92%", "motion": "stretches Zr–O"}, {"frequency_cm-1": 577, "symmetry": "E (⊥ c)", "relative_intensity": 100, "raman_active": true, "kinetic_energy": "O 85%", "motion": "stretches Zr–O"}, {"frequency_cm-1": 590, "symmetry": "B1", "relative_intensity": null, "raman_active": true, "kinetic_energy": "O 99%", "motion": "stretches Zr–O"}, {"frequency_cm-1": 675, "symmetry": "A1", "relative_intensity": null, "raman_active": true, "kinetic_energy": "O 100%", "motion": "stretches Zr–O"}, {"frequency_cm-1": 717, "symmetry": "A2", "relative_intensity": null, "raman_active": false, "kinetic_energy": "O 100%", "motion": "stretches Zr–O"}, {"frequency_cm-1": 810, "symmetry": "A1", "relative_intensity": null, "raman_active": true, "kinetic_energy": "O 100%", "motion": "stretches Si–O symmetrically"}, {"frequency_cm-1": 816, "symmetry": "B2 (∥ c)", "relative_intensity": 9, "raman_active": true, "kinetic_energy": "O 65%, Si 34%", "motion": "stretches Si–O antisymmetrically"}, {"frequency_cm-1": 847, "symmetry": "E (⊥ c)", "relative_intensity": 29, "raman_active": true, "kinetic_energy": "O 64%, Si 36%", "motion": "stretches Si–O antisymmetrically"}]}, "structure": {"cell": {"a": 4.966, "c": 10.455}, "sites": [["Zr", "2a", 0, 0, 0], ["Zr", "4d", 0, 0.5, 0.25], ["Si", "2b", 0, 0, 0.5], ["O", "8i", 0.1893, 0.1893, 0.1613], ["O", "8i", 0.201, 0.201, 0.4161]], "relaxed_in": "r²SCAN", "starting_structure": "a calculated one from the Open Quantum Materials Database"}, "ground_state": {"method": "r²SCAN", "program": "dft", "energy_above_hull_meV_per_atom": 47, "magnetic_order": "none"}, "notes_on_the_results": {"notes": ["The Born charges, as means over directions and each element's atoms, are 5.33 for Zr, 3.78 for Si and −2.47 for O. A line's dipole needn't follow from the mean Born charges, since their principal values run from −3.68 to −1.33 for O."]}, "run_times": {"this_property": ["r²SCAN DFPT Γ-point phonons, permittivity and Born charges with their ground state (12 atoms, 75 k-points, further k-points of its own for the field's response): 13 s on 16 vCPUs (AMD EPYC)."]}}